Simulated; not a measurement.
{"formula": "Cs2SnSb2", "space_group": "Ibam", "property": "relaxed structure and formation energy", "method": {"name": "r²SCAN+rVV10", "program": "dft"}, "notes": ["A learned potential took the relaxation's first steps, and DFT finished it. No distortion of lower symmetry was looked for, except any that an order of spins or orbitals brings, so the crystal may be unstable against one.", "The values with spin–orbit coupling rest on a further run, with no atom moved. All the others leave it out.", "The hull is built from a list of measured and predicted phases of these elements, in the same method. Most of those were relaxed by a learned potential and then loosely by DFT, which in a few left the potential's cell as it was.", "The formation energy is relative to bcc Cs, grey Sn and rhombohedral Sb.", "Our list of phases has no other structure of this formula, so none was compared.", "Without spin–orbit coupling, a narrow gap in r²SCAN+rVV10 of a compound of Sb, Te, Hg or Tl can be too wide as well as too narrow."], "values": {"formation_energy_eV_per_atom": -0.523, "energy_above_hull_meV_per_atom": 0, "cohesive_energy_eV_per_atom": 2.65, "band_gap_eV": 0.83, "gap_is_direct": false, "least_direct_gap_eV": 1.05, "density_g_per_cm3": 4.49, "volume_Å3_per_atom": 46.46, "magnetic_order": "none", "formation_energy_with_spin_orbit_eV_per_atom": -0.525, "band_gap_with_spin_orbit_eV": 0.85, "least_direct_gap_with_spin_orbit_eV": 1.03, "dimensions_of_bonding": 3, "is_polar": false, "nearest_neighbours_Å": {"Sn–Sb": 2.84, "Cs–Sn": 3.92}, "neighbours": {"Cs": "2 Sn at 3.92 Å, 6 Sb at 3.94 to 4.13 Å and 2 Cs at 4.61 Å", "Sn": "4 Sb at 2.84 Å, 2 Sn at 3.72 Å and 4 Cs at 3.92 Å", "Sb": "2 Sn at 2.84 Å (82° apart) and 6 Cs at 3.94 to 4.13 Å"}, "lowest_mixture_of_other_formulas": [{"formula": "CsSnSb", "space_group": "P6_3mc", "share_of_atoms": 0.6, "formation_energy_eV_per_atom": -0.452, "structure_is_by_analogy": true}, {"formula": "CsSb", "space_group": "P2_12_12_1", "share_of_atoms": 0.4, "formation_energy_eV_per_atom": -0.621, "structure_is_from": "the Materials Project"}], "energy_above_that_mixture_meV_per_atom": -3}, "structure": {"cell": {"a": 8.05, "b": 15.502, "c": 7.447}, "sites": [["Cs", "8j", 0.1694, 0.358, 0], ["Sn", "4a", 0, 0, 0.25], ["Sb", "8j", 0.1768, 0.1037, 0]], "relaxed_in": "r²SCAN+rVV10", "before_relaxation": {"source": "a calculated one, made by putting other elements into a structure from the Materials Project or the Crystallography Open Database and relaxing it with the learned potential PET-OMat", "space_group": "Ibam", "cell": {"a": 8.267, "b": 15.794, "c": 7.605}, "sites": [["Cs", "8j", 0.1674, 0.3591, 0], ["Sn", "4a", 0, 0, 0.25], ["Sb", "8j", 0.1719, 0.103, 0]]}}, "notes_on_the_results": {"notes": ["The relaxed crystal is itself among the listed phases, one built by analogy with a form of Cs₂SnAs₂.", "No moments survive from a start with parallel spins.", "The band gap is indirect, from the zone-boundary point k = (0, 1, 0) to a point near k = (0.21, 0, 0.42). The least direct gap lies at a point near k = (0, 0.93, 0.38). Here k is in the reciprocal axes of the conventional cell."], "on_the_method": {"known_error": "On compounds with a large volume per atom in our tests, it missed measured formation enthalpies by 0.06 eV per atom and volumes by 1.7% on average. Its competing phases and elements may have used any of our builds. Put on one zero, their energies agreed within 0.13 meV per atom in nine of ten, but about one magnetic run in fifty ended in another state."}}, "run_times": {"relaxation_and_ground_state": ["r²SCAN+rVV10 single point, 2 runs (10 atoms): 13 s (32 k-points) and 17 s (3×3×3 k-mesh, spin-polarised) on 4 vCPUs (Intel Xeon).", "r²SCAN+rVV10 relaxation, 2 runs (10 atoms): 8 s (96 k-points, 2 steps) and 14 s (48 k-points, 5 steps) on 16 vCPUs (Intel Xeon).", "r²SCAN+rVV10 single point with band energies, 3 runs (10 atoms, 48 k-points): from 14 s (bands at 23 k-points) to 19 s (bands at 39 k-points) on 16 vCPUs (Intel Xeon), summing to 51 s.", "r²SCAN+rVV10+SOC single point with band energies (10 atoms, 32 k-points, bands at 12 k-points): 40 s on 16 vCPUs (Intel Xeon).", "Together these used 32 vCPU-minutes."]}}